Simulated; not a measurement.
{"formula": "LaZrSn", "space_group": "I4/mmm", "property": "Mössbauer parameters", "of": {"nucleus": "119Sn"}, "method": {"name": "r²SCAN", "program": "dft", "known_error": "In our tests its isomer shifts missed 27 measured ones by 0.12 mm/s on average, and its splittings were typically a quarter off, and too large for tin(II)."}, "notes": ["The parameters are for atoms at rest. Velocities are for the γ ray of 23.87 keV. The splitting has the sign of eQVzz, for the excited level's tabulated quadrupole moment Q of −132 mb (Stone, IAEA, INDC(NDS)-0833, 2021).", "The hyperfine field rests on the calculated magnetic order, leaves out its orbital and dipolar parts, and isn't given as a value. At Sb in Pd₂MnSb it was 15% too large (Phys. Rev. C 13, OSTI 7362589).", "The isomer shift is against CaSnO₃ or SnO₂, from the density at the nucleus by a straight line that is fitted to the measured shifts of 27 sites. How well it ranks similar crystals hasn't been tested.", "Spin–orbit coupling is left out, which can move the gradients at and beside Sn. In our tests it moved some heavy elements' by next to nothing, and Bi's in Bi₂Se₃ by over half.", "The gradients are those of the magnetic state, whose order, uneven filling of the orbitals or slight distortion can give a site a gradient or an asymmetry that the structure's symmetry forbids.", "The remaining notes are on the crystal's structure and ground state.", "r²SCAN can give a metal moments that are too large, or that the real one lacks, and can choose the wrong order."], "structure": {"cell": {"a": 4.497, "c": 17.444}, "sites": [["La", "4e", 0, 0, 0.1766], ["Zr", "4c", 0, 0.5, 0], ["Sn", "4e", 0, 0, 0.3784]], "relaxed_in": "r²SCAN", "starting_structure": "a calculated one from the Alexandria database"}, "values": {"sites": {"Sn": {"isomer_shift_mm_per_s": 1.78, "quadrupole_splitting_mm_per_s": 0.09, "Vzz_1e21_V_per_m2": -1.09, "asymmetry": 0, "Vzz_axis": "along c", "contact_hyperfine_field_T": null}}}, "ground_state": {"method": "r²SCAN", "program": "dft", "energy_above_hull_meV_per_atom": 12, "magnetic_order": "ferromagnetic"}, "notes_on_the_results": {"notes": ["At Sn the calculation gives a contact hyperfine field of −16.2 T, counted as positive along the crystal's net spin moment.", "By Löwdin's projections, Sn's valence shell holds 1.36 s and 3.25 p electrons, of which the p orbital along the axis of Vzz holds 1.11 electrons, and the two across it 1.07 each on average. These counts move charge from anions to cations, so they compare only between sites with like neighbours, and to about 0.03 electron. In our tests an imbalance of under 0.2 electron followed the gradient poorly. In a few test crystals an s electron was worth about +3.6 mm/s of shift, and a p electron −0.4."]}, "run_times": {"this_property": ["r²SCAN single point with electric field gradients, 2 runs (6 atoms, spin-polarised): 32 s (1,125 k-points) and 45 s (2,352 k-points) on 16 vCPUs (AMD EPYC).", "r²SCAN single point (6 atoms, 512 k-points, spin-polarised): 53 s on 4 vCPUs (AMD EPYC).", "Together these used 24 vCPU-minutes."]}}